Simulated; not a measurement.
{"material": "amorphous Cu₆₄La₂₃Al₁₃", "nominal_atomic_percent": {"Al": 13.0, "Cu": 64.0, "La": 23.0}, "how_its_cells_were_made": "The learned potential PET-MAD-S 1.6 cooled 6 melts of about 100 atoms (starting temperature 1600 to 2000 K) at 18 to 22 K/ps, with its pressure corrected to DFT's, to 45% of their starting temperature, and then to 300 K in a few ps. VASP, in r²SCAN at one k-point, without spin, then relaxed each glass's atoms and volume at 0 K. So fast a quench leaves more disorder than a real glass has, and the composition may really crystallise or unmix.", "cell": "Number 1 of 6. One cell's values scatter about the glass's.", "atoms_in_the_cell": {"Al": 13, "Cu": 64, "La": 23}, "structure": {"method": "A learned potential's quench, relaxed in r²SCAN by VASP.", "cubic_cell_side_angstrom": 12.182, "positions_angstrom": {"Al": [[7.88, 4.8, 6.15], [4.98, 11.58, 4.96], [9.42, 4.82, 12.05], [4.24, 5.72, 8.18], [9.8, 11.29, 11.15], [6.34, 8.94, 4.2], [1.17, 2.96, 5.92], [0.7, 3.9, 2.98], [4.47, 1.7, 7.11], [5.09, 3.67, 11.49], [10.35, 6.48, 9.95], [2.63, 8.65, 1.67], [9.16, 9.07, 4.69]], "Cu": [[11.44, 10.49, 9.38], [6.43, 2.16, 8.63], [11.45, 9.75, 4.84], [4.13, 1.85, 0.85], [5.72, 11.7, 7.53], [2.66, 10.55, 11.97], [2.74, 0.95, 5.56], [6.98, 5.05, 0.21], [6.31, 0.81, 0.75], [10.28, 8.76, 10.9], [8.55, 3.54, 1.86], [9.64, 10.87, 6.29], [2.32, 6.48, 6.52], [1.68, 9.68, 8.06], [7.61, 0.11, 9.03], [0.93, 1.67, 3.89], [3.16, 11.71, 7.69], [0.14, 11.33, 11.75], [1.79, 2.53, 1.3], [8.07, 9.32, 2.45], [7.3, 11.37, 11.29], [9.59, 11.81, 3.85], [12.02, 11.75, 3.69], [10.6, 6.98, 0.49], [3.95, 9.47, 3.86], [2.77, 7.4, 4.02], [1.96, 0.72, 11.92], [2.64, 10.73, 5.46], [9.08, 2.45, 8.3], [2.58, 7.44, 8.8], [9.88, 0.07, 8.33], [2.01, 5.05, 4.68], [6.76, 7.52, 1.04], [8.37, 7.03, 11.47], [4.17, 3.39, 9.07], [5.85, 5.32, 2.31], [3.32, 5.3, 10.49], [8.0, 1.39, 2.82], [8.85, 6.65, 7.84], [7.66, 7.65, 5.91], [2.63, 2.99, 11.16], [1.34, 9.61, 3.62], [10.11, 4.62, 7.51], [1.64, 11.49, 9.7], [10.74, 4.64, 1.97], [5.84, 10.38, 9.66], [10.38, 3.98, 9.9], [8.24, 9.33, 0.03], [1.56, 8.66, 5.82], [4.86, 7.63, 2.49], [3.27, 3.91, 6.7], [6.17, 3.04, 1.63], [2.14, 1.87, 8.16], [7.13, 3.65, 3.91], [11.97, 5.11, 5.87], [11.4, 2.57, 7.44], [7.23, 10.37, 6.04], [3.51, 9.84, 9.7], [8.41, 11.62, 1.33], [5.62, 0.84, 3.02], [7.25, 11.28, 3.68], [9.79, 6.31, 5.56], [5.72, 3.87, 6.96], [6.4, 6.73, 7.72]], "La": [[10.26, 3.0, 4.65], [4.43, 0.59, 10.25], [3.98, 2.94, 3.86], [5.11, 6.03, 5.09], [0.42, 5.0, 11.94], [8.34, 9.38, 8.8], [0.21, 11.97, 6.68], [2.55, 11.92, 2.47], [11.44, 8.05, 7.35], [8.5, 6.38, 2.89], [12.18, 6.98, 3.47], [10.98, 1.48, 1.56], [7.33, 4.82, 9.44], [4.5, 8.95, 7.04], [11.89, 1.48, 10.07], [1.0, 8.49, 10.93], [8.11, 2.03, 11.24], [1.05, 4.79, 8.61], [10.91, 9.81, 1.65], [5.03, 7.55, 10.88], [5.48, 10.34, 1.24], [3.22, 5.38, 1.44], [7.55, 1.29, 6.0]]}}, "density": {"method": "The volume that VASP's r²SCAN gave after the learned potential's quench.", "known_error": "Against 31 measured amorphous metals it was 3% high on average, and its root-mean-square error in a change was 9%.", "g_per_cm3": 6.99}, "resistivity": {"method": "Calculated by the Kubo–Greenwood formula, in r²SCAN without spin, by our plane-wave PAW DFT code, at 500 eV on a shifted 3×3×3 mesh. The formula's delta function is broadened to a half-width of 0.1 eV at 1/e of its height. The conductivity is averaged over the axes. The structure is VASP's relaxed one, with no thermal motion, so the temperature enters only by the Fermi function. Spin–orbit coupling, localisation beyond the cell, and a real sample's impurities, voids and surfaces are left out.", "known_error": "It narrowly missed our bar on 93 measured amorphous metals with under 40% of Mn, Fe and Co. It was about 10% low on average, and the root-mean-square error of the logarithm was 26% (32% among films), against 53% for one constant. By a split made afterwards, the 71 that are based on transition metals give 21% against 28%, with 83% of clearly different pairs in the right order, where our bar is 85%. All ten that measure over 300 µΩ cm came out at 0.4 to 0.7 of that. Only one of the 93 held nitrogen, and none was a boride or phosphide of an early transition metal.", "at_300_k_microohm_cm": 148.0, "at_other_broadenings_microohm_cm": {"0.05 eV": 158.0, "0.2 eV": 140.0, "0.4 eV": 140.0}, "notes_on_the_results": {"cautions": ["Among the checked alloys that were calculated at 100 to 200 µΩ cm, one constant did as well as this method (22%), so a small difference from another such alloy may not be real."]}}, "density_of_states": {"method": "Our sums over the same levels, in r²SCAN without spin, by our plane-wave PAW DFT code, each broadened by exp(−x²/s²) with s = 0.15 eV, and counting both spins.", "known_error": "It wasn't checked against measurements. A measured Sommerfeld coefficient is larger than the bare one, by the electrons' coupling to vibrations and spins.", "at_the_fermi_level_per_ev_and_atom": 0.51}, "run_times": ["r²SCAN ground state and Kubo–Greenwood sums in our DFT code (100 atoms): 470 s on 16 vCPUs (AMD EPYC)."]}